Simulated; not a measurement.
{"formula": "LaTaO4", "space_group": "Cmc2_1", "property": "core-level binding energy in X-ray photoemission", "of": {"line": "La 3d5/2"}, "method": {"name": "HSE06 without the valence electrons' spin–orbit coupling, with a core electron taken out of one atom in a supercell of 72 atoms, and the valence electrons relaxed (ΔSCF)", "program": "dft", "known_error": "In our tests without moments, this calculation in HSE06 put 15 measured lines of elements past Ti too low by 0.4 to 2.8 eV, so only differences between one element's crystals should be set against measurements."}, "notes": ["The hole leaves the supercell charged. The DFT code adds 0.45 eV for its periodic images, with the electrons' permittivity of 4.6 to 4.9 that it gives in r²SCAN.", "Counted from the valence band's top, an energy tells as much of that top as of the atom's charge, and a spectrum that is counted from the Fermi level would lie higher.", "A real line of La is often split, since a hole can change the filling of the f shell or couple to it, and this gives only one energy for it.", "The energies are the calculation's own, with no measured line to set their scale. In the supercell, the DFT code's search for a lower state of the electrons was off. Satellites, vibrations and surfaces are left out.", "The remaining notes are on the crystal's structure and ground state.", "In a wide-gap oxide of Ti, V, Nb, Ta, Mo or W, the gap in r²SCAN is typically 0 to 15% below the measured edge of absorption, by our tests."], "values": {"binding_energy_from_the_valence_band_top_eV": 827.04, "counted_from": "the valence band's top"}, "structure": {"cell": {"a": 3.952, "b": 14.707, "c": 5.649}, "sites": [["La", "4a", 0, 0.1712, 0], ["Ta", "4a", 0, 0.4148, 0.0473], ["O", "4a", 0, 0.0865, 0.5801], ["O", "4a", 0, 0.301, 0.2536], ["O", "4a", 0, 0.3367, 0.7804], ["O", "4a", 0, 0.4692, 0.3901]], "relaxed_in": "r²SCAN", "starting_structure": "a measured one from the Crystallography Open Database"}, "ground_state": {"method": "r²SCAN", "program": "dft", "energy_above_hull_meV_per_atom": 0, "magnetic_order": "none"}, "notes_on_the_results": {"notes": ["The same calculation in plain r²SCAN gives 829.40 eV. Part of that difference is the core's own, and alike in all of the element's crystals."]}, "run_times": {"this_property": ["HSE06 single point (12 atoms, 24 k-points): 13 s on 16 vCPUs (AMD EPYC).", "r²SCAN DFPT permittivity and Born charges with their ground state (12 atoms, 48 k-points, 48-point k-mesh for the density and further k-points of its own for the field's response): 10 s on 16 vCPUs (AMD EPYC).", "pydefect, image-charge correction: 2 s on 4 vCPUs (AMD EPYC).", "HSE06 ΔSCF core-level binding energy from a ground state and a spin-polarised core-hole run (72 atoms, 4 k-points): 74 min on 16 vCPUs (AMD EPYC).", "r²SCAN single point (12 atoms, 24 k-points): 9 s on 4 vCPUs (AMD EPYC).", "r²SCAN ΔSCF core-level binding energy from a ground state and a spin-polarised core-hole run (72 atoms, 4 k-points): 3.5 min on 16 vCPUs (AMD EPYC).", "Together these used 21 vCPU-hours."]}}